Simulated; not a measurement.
{"formula": "TiCr5Ga2", "space_group": "P-4m2", "property": "lattice thermal conductivity", "of": {"temperature_K": 600}, "method": {"name": "the phonons' Boltzmann equation with three-phonon, four-phonon and isotope scattering but none by electrons or spins, and wave-like tunnelling between branches, on forces from r²SCAN", "program": "The DFT code, phono3py 4.13 and FourPhonon 1.3, with our own scripts for the force constants", "known_error": "In our test on six metals, against the lattice's part in published calculations that have the electrons' scattering, three came within 15% and three were about 2 to 4 times too high, and four carbides and nitrides that we checked for their high values were 4 to 9 times too high."}, "notes": ["The crystal is taken as perfectly ordered, and any mixing of its elements on one kind of site, as in a solid solution, would usually lower the conductivity, and greatly if their masses differ widely.", "The conductivity is a mean over directions, for the perfect lattice as it is at 0 K, whether or not that survives to this temperature.", "The force constants were fitted to the forces in 132 randomly displaced supercells, without the long-range forces of Born charges, which need a gap.", "In r²SCAN the crystal has no gap, or one of under 0.1 eV. Heat that electrons carry, which is most of a good metal's, is left out, and so is their scattering of phonons. In our test, InAs, InSb and black phosphorus, whose calculated gaps are under 0.1 eV, came within 13% of their measured conductivities. Cu, TiC and θ-TaN came within 15% of the lattice's part in published calculations that have that scattering, but W was 4 times as high. Al was about 2 to 3.5 times as high as published even without it. TiN, HfN, TaC and NbC, which were checked for their high values, were 4 to 9 times as high as published lattice parts.", "The strongest bonds set the cubic forces' share, which says little of a loosely held atom.", "The carriers' medians are weighted by the heat that each mode carries, and that of the free path needn't be the product of the other two. These medians follow whichever modes still carry the heat, so more scattering can raise them.", "Branches are counted from the lowest at each wavevector.", "The phonons' mesh has 1,331 wavevectors, and a listed mode's share of the heat is that of all its equivalent wavevectors together. The modes nearest Γ also stand for the longer waves that the mesh misses, so their shares, and those of the lowest frequencies, depend on the mesh. The four-phonon rates are sampled at random, so the lifetime and share of a mode that is scattered mostly that way can be far off.", "Tunnelling between branches is in the conductivity, and is left out of the shares of the heat and of the medians.", "An element's sites are numbered in the order in which the structure lists them.", "The heat capacity and the diffusivity too are the vibrations' alone.", "The supercells' electrons are smeared by 0.2 eV, which weakens any anomaly that comes from the Fermi surface.", "Wavevectors q are in the reciprocal axes of the conventional cell.", "The remaining notes are on the crystal's structure and ground state.", "r²SCAN puts the magnetic metals Cr, Fe and Co too low in energy beside many of their compounds, so one that has been made can seem unstable, most of all where that element is among its competing phases.", "r²SCAN can give a metal moments that are too large, or that the real one lacks, and can choose the wrong order.", "r²SCAN's large moments on Cr made several metals' volumes over 5% too large in our tests."], "caution": "Some of these results are doubtful; see the notes after them.", "values": {"conductivity_W_per_m_K": 5.8, "conductivity_by_axis_W_per_m_K": {"a": 6.0, "b": 6.0, "c": 5.3}, "isotopically_pure_conductivity_W_per_m_K": 5.9, "conductivity_in_100_nm_grains_W_per_m_K": 5.0, "conductivity_by_axis_within_one_100_nm_grain_W_per_m_K": {"a": 5.2, "b": 5.2, "c": 4.6}, "frequency_below_which_heat_is_carried_in_100_nm_grains_cm-1": {"50%": 115, "90%": 212}, "percent_of_heat_by_the_lowest_three_branches_in_100_nm_grains": 59, "lattice_thermal_diffusivity_mm2_per_s": 2.0, "isochoric_heat_capacity_MJ_per_m3_K": 2.82, "heat_carriers": {"median_free_path_nm": 10, "median_speed_km_per_s": 2.7, "median_lifetime_ps": 4.0, "percent_of_heat_capacity_that_carries_half_the_heat": 4.3}, "frequency_below_which_heat_is_carried_cm-1": {"50%": 111, "90%": 206}, "percent_of_heat_by_frequency_cm-1": {"0 to 25": 4, "25 to 50": 11, "50 to 75": 11, "75 to 100": 16, "100 to 125": 20, "125 to 150": 15, "150 to 175": 7, "175 to 200": 5, "200 to 225": 5, "225 to 250": 4, "over 250": 2}, "percent_of_heat_by_branch": {"1": 20, "2": 20, "3": 23, "4": 6, "5": 8, "6": 2, "7 to 24": 20}, "modes_that_carry_the_most_heat": [{"branch": 3, "at": "q = (1/11, 0, 1/11)", "equivalent_wavevectors": 8, "frequency_cm-1": 45, "speed_km_per_s": 5.1, "lifetime_ps": 9.9, "percent_of_heat": 1.6}, {"branch": 3, "at": "q = (1/11, 0, 0)", "equivalent_wavevectors": 4, "frequency_cm-1": 34, "speed_km_per_s": 5.4, "lifetime_ps": 14, "percent_of_heat": 1.5}, {"branch": 2, "at": "q = (1/11, 0, 0)", "equivalent_wavevectors": 4, "frequency_cm-1": 20, "speed_km_per_s": 3.2, "lifetime_ps": 34, "percent_of_heat": 1.3}, {"branch": 1, "at": "q = (1/11, 0, 1/11)", "equivalent_wavevectors": 8, "frequency_cm-1": 29, "speed_km_per_s": 3.3, "lifetime_ps": 17, "percent_of_heat": 1.2}, {"branch": 3, "at": "q = (2/11, 1/11, 1/11)", "equivalent_wavevectors": 16, "frequency_cm-1": 79, "speed_km_per_s": 4.9, "lifetime_ps": 4.9, "percent_of_heat": 1.1}, {"branch": 1, "at": "q = (1/11, 0, 0)", "equivalent_wavevectors": 4, "frequency_cm-1": 19, "speed_km_per_s": 3.1, "lifetime_ps": 32, "percent_of_heat": 1.1}, {"branch": 3, "at": "q = (1/11, 1/11, 1/11)", "equivalent_wavevectors": 8, "frequency_cm-1": 55, "speed_km_per_s": 5.0, "lifetime_ps": 7.8, "percent_of_heat": 1.1}, {"branch": 3, "at": "q = (2/11, 1/11, 2/11)", "equivalent_wavevectors": 16, "frequency_cm-1": 94, "speed_km_per_s": 4.7, "lifetime_ps": 4.7, "percent_of_heat": 0.9}], "heat_capacity_weighted_anharmonic_linewidth_percent_of_frequency": 0.97, "cubic_forces_at_classical_thermal_displacements_percent_of_harmonic": 20, "four_phonon_percent_of_heat_carrying_phonons_scattering": 21, "tunnelling_percent_of_conductivity": 5}, "structure": {"cell": {"a": 4.893, "c": 4.815}, "sites": [["Ti", "1a", 0, 0, 0], ["Cr", "1d", 0, 0, 0.5], ["Cr", "4k", 0.2503, 0.5, 0.2484], ["Ga", "2g", 0, 0.5, 0.7438]], "relaxed_in": "r²SCAN", "starting_structure": "a calculated one from the Open Quantum Materials Database"}, "ground_state": {"method": "r²SCAN", "program": "dft", "energy_above_hull_meV_per_atom": 125, "magnetic_order": "ferrimagnetic", "kind_of_order_is_decided_in_this_method": false}, "notes_on_the_results": {"notes": ["The forces are those of the ferrimagnetic state that was calculated, at 0 K. Its spins then have less symmetry than the crystal, so the fit averages the force constants over their domains, and misses the harmonic forces by 14.2%. Heat that the spins carry is left out, and so is their scattering of phonons. That scattering would lower the lattice's part, above all where the spins are disordered.", "The conductivity would be 42% higher without four-phonon scattering, and 1% lower in the relaxation-time approximation.", "Our own correction for the longest sound waves, which phono3py's mesh samples poorly, gives 5% of the conductivity.", "The grains' walls are taken to scatter every phonon. The conductivity in grains includes 0.29 W/(m K) of tunnelling, which was calculated again with the walls' scattering added to the modes' widths. The values by axis within one grain include tunnelling.", "Tunnelling isn't calculated again for the mean values without four-phonon scattering and with one isotope of each element, but is held at 0.29 W/(m K).", "By the fitted force constants, the lowest optical mode at Γ is 135 cm⁻¹, moving the atoms mostly perpendicular to c, with 64% of its kinetic energy on Ga and 26% on Cr (17% on Cr2); and the lowest mode of the waves that double the cell, at X, is 96 cm⁻¹, moving the atoms mostly perpendicular to c, with 62% of its kinetic energy on Cr (62% on Cr2) and 38% on Ga. A mode can be low because its atoms are heavy, so these shares needn't show which atom is held most loosely.", "A separate calculation of its harmonic spectrum, by frozen waves, found no imaginary mode at its own wavevectors.", "The remaining notes are on the crystal's structure and ground state.", "The magnetic order is undecided, since most of the net moment is that of Cr spins, alone or in chains or layers, on which the other spins' couplings largely cancel, and no order was obtained that differs only in that these alternate.", "In its magnetic order, a distortion strains the crystal by up to 0.5% and shifts atoms by up to 0.08 Å, which is averaged out in the structure that is given."]}, "run_times": {"this_property": ["Drawing of randomly displaced supercells: 1 s on 4 vCPUs (AMD EPYC).", "r²SCAN single point, 144 runs (spin-polarised): from 20 s (24 atoms, 48 k-points) to 3.0 min (40 atoms, 40 k-points) on 16 vCPUs, summing to 2.6 h.", "phono3py and FourPhonon, phonon Boltzmann transport with three-phonon scattering and randomly sampled four-phonon processes, after a fit of force constants to given forces (8 atoms, 1,331 three-phonon q-points): 3.4 min on 16 vCPUs (AMD EPYC).", "Together these used 43 vCPU-hours."]}}